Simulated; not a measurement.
{"series": "Capture at the (+3/+2) level of interstitial N, in several hosts", "what_changes": "the host", "about": "These values are gathered from the members' own records, and the series may have further members that aren't given here. A pair of members is compared in the methods that have both. The methods disagree on it if two put it in opposite orders, each by more than any stated margin, and it's otherwise too close to tell if one is within that margin. Signs are counted likewise. A percentage is null where the mean size is within the margin. Agreement between methods doesn't show that they're right.", "quantities": [{"quantity": "the level above the valence band, in eV", "methods_and_checks": ["DFT, in supercells of 120 to 224 sites, with the screened hybrid HSE06, r²SCAN with 1/ε∞ of exact exchange (DD-r²SCAN), the middle-range hybrid HISS and plain r²SCAN. Each has its own band edges and its own curves, along the line between the two charges' minima. A small v is a vacancy. HSE06's levels passed their lab check, missing 55 measured ones, mostly in Si, Ge and GaN, by 0.13 eV on average (10% of the gap), while HISS's and r²SCAN's failed it. HSE06's differences within a host missed by 0.14 eV, nearly their own mean size, its only three in oxides were about 0.4 eV too shallow, and no gate oxide or silicon nitride was checked."], "members": [{"member": "N_i in wurtzite ZnO", "note": "+2 is never the stable charge. Its own record has further notes. Its +3 is a form that was reached from a neighbouring charge, 0.33 eV (13% of the gap) under the search's, and other members may have such a form uncounted. It's outside the gap in r²SCAN. The search for starts, in HSE06 or r²SCAN, met a state well under its own lowest N_i(+3), at this charge or another, in which the host had rearranged further or another defect had formed. That state wasn't taken as a start.", "HSE06": 0.71, "DD-r²SCAN": 0.98, "HISS": 1.06, "r²SCAN": -0.19}, {"member": "N_i in bixbyite In₂O₃", "note": "Its own record has further notes.", "HSE06": 1.0, "DD-r²SCAN": 1.28, "HISS": 1.33}, {"member": "N_i in crystalline InGaZnO₄, with Ga and Zn ordered in rows", "note": "Its own record has further notes.", "HSE06": 0.94, "DD-r²SCAN": 1.32, "HISS": 1.36, "r²SCAN": 0.02}, {"member": "N_i in monoclinic ZrO₂", "HSE06": 1.2, "DD-r²SCAN": 1.38, "HISS": 1.54, "r²SCAN": 0.47}, {"member": "N_i in wurtzite AlN", "note": "Its own record has further notes. It's outside the gap in r²SCAN.", "HSE06": 0.16, "DD-r²SCAN": 0.47, "HISS": 0.44, "r²SCAN": -0.48}, {"member": "N_i in monoclinic HfO₂", "note": "Its own record has further notes.", "HSE06": 0.94, "DD-r²SCAN": 1.19, "HISS": 1.29}, {"member": "N_i in α-Al₂O₃", "note": "Its own record has further notes. The search for starts, in HSE06 or r²SCAN, met a state well under its own lowest N_i(+3), at this charge or another, in which the host had rearranged further or another defect had formed. That state wasn't taken as a start. The search for starts, in HSE06 or r²SCAN, met a state well under its own lowest N_i(+2), at this charge or another, in which the host had rearranged further or another defect had formed. That state wasn't taken as a start.", "HSE06": 1.43, "DD-r²SCAN": 2.24, "HISS": 1.97, "r²SCAN": 0.46}]}, {"quantity": "the mean of the two charges' relaxation energies, in eV", "methods_and_checks": ["DFT, in supercells of 120 to 224 sites, with the screened hybrid HSE06, r²SCAN with 1/ε∞ of exact exchange (DD-r²SCAN), the middle-range hybrid HISS and plain r²SCAN. Each has its own band edges and its own curves, along the line between the two charges' minima. A small v is a vacancy. These missed their lab check: 20 in HSE06, mostly in GaN, were too large by 0.17 eV on average (53% of their mean), as an offset and not a factor, though changes within a host were good to 28%."], "members": [{"member": "N_i in wurtzite ZnO", "note": "+2 is never the stable charge. Its own record has further notes. Its +3 is a form that was reached from a neighbouring charge, 0.33 eV (13% of the gap) under the search's, and other members may have such a form uncounted. r²SCAN's rests on an extended curve.", "HSE06": 1.47, "DD-r²SCAN": 1.56, "HISS": 1.64, "r²SCAN": 1.13}, {"member": "N_i in bixbyite In₂O₃", "note": "Its own record has further notes. HSE06's rests on an extended curve.", "HSE06": 1.48, "DD-r²SCAN": 1.52, "HISS": 1.6}, {"member": "N_i in crystalline InGaZnO₄, with Ga and Zn ordered in rows", "note": "Its own record has further notes.", "HSE06": 1.43, "DD-r²SCAN": 1.52, "HISS": 1.59, "r²SCAN": 1.12}, {"member": "N_i in monoclinic ZrO₂", "HSE06": 1.32, "DD-r²SCAN": 1.36, "HISS": 1.47, "r²SCAN": 1.09}, {"member": "N_i in wurtzite AlN", "note": "Its own record has further notes.", "HSE06": 1.41, "DD-r²SCAN": 1.48, "HISS": 1.63, "r²SCAN": 1.12}, {"member": "N_i in monoclinic HfO₂", "note": "Its own record has further notes.", "HSE06": 1.34, "HISS": 1.5, "r²SCAN": 1.09}, {"member": "N_i in α-Al₂O₃", "note": "Its own record has further notes.", "HSE06": 4.0, "DD-r²SCAN": 4.47, "HISS": 4.6, "r²SCAN": 3.39}]}, {"quantity": "the classical barrier to capturing an electron, in eV, where the level is in the gap and the curves give one under 2.5", "methods_and_checks": ["DFT, in supercells of 120 to 224 sites, with the screened hybrid HSE06, r²SCAN with 1/ε∞ of exact exchange (DD-r²SCAN), the middle-range hybrid HISS and plain r²SCAN. Each has its own band edges and its own curves, along the line between the two charges' minima. A small v is a vacancy. These missed their lab check: half of 16 in HSE06 were 0.12 to 2.3 eV where the measured activation energy is under 0.09, so a high one doesn't show that the real capture is slow."], "members": [{"member": "N_i in wurtzite ZnO", "note": "+2 is never the stable charge. Its own record has further notes. Its +3 is a form that was reached from a neighbouring charge, 0.33 eV (13% of the gap) under the search's, and other members may have such a form uncounted. HSE06's, DD-r²SCAN's and HISS's rest on an extended curve.", "HSE06": 0.01, "HISS": 0.09}, {"member": "N_i in bixbyite In₂O₃", "note": "Its own record has further notes. HSE06's rests on an extended curve.", "HSE06": 0.0}, {"member": "N_i in crystalline InGaZnO₄, with Ga and Zn ordered in rows", "note": "Its own record has further notes. HSE06's, DD-r²SCAN's and r²SCAN's rest on an extended curve.", "HSE06": 0.06, "r²SCAN": 0.05}, {"member": "N_i in monoclinic ZrO₂", "note": "DD-r²SCAN's and r²SCAN's rest on an extended curve."}, {"member": "N_i in wurtzite AlN", "note": "Its own record has further notes. HSE06's is over 2.5."}, {"member": "N_i in monoclinic HfO₂", "note": "Its own record has further notes. HSE06's rests on an extended curve."}, {"member": "N_i in α-Al₂O₃", "note": "Its own record has further notes. HSE06's is 0.1 to 0.7, by where the extension begins."}]}, {"quantity": "the classical barrier to capturing a hole, in eV, where the level is in the gap and the curves give one under 2.5", "methods_and_checks": ["DFT, in supercells of 120 to 224 sites, with the screened hybrid HSE06, r²SCAN with 1/ε∞ of exact exchange (DD-r²SCAN), the middle-range hybrid HISS and plain r²SCAN. Each has its own band edges and its own curves, along the line between the two charges' minima. A small v is a vacancy. These missed their lab check: half of 16 in HSE06 were 0.12 to 2.3 eV where the measured activation energy is under 0.09, so a high one doesn't show that the real capture is slow."], "members": [{"member": "N_i in wurtzite ZnO", "note": "+2 is never the stable charge. Its own record has further notes. Its +3 is a form that was reached from a neighbouring charge, 0.33 eV (13% of the gap) under the search's, and other members may have such a form uncounted.", "DD-r²SCAN": 0.05, "HISS": 0.05}, {"member": "N_i in bixbyite In₂O₃", "note": "Its own record has further notes.", "HSE06": 0.04, "DD-r²SCAN": 0.01, "HISS": 0.01}, {"member": "N_i in crystalline InGaZnO₄, with Ga and Zn ordered in rows", "note": "Its own record has further notes.", "HSE06": 0.04, "DD-r²SCAN": 0.0, "HISS": 0.01}, {"member": "N_i in monoclinic ZrO₂", "HSE06": 0.0, "DD-r²SCAN": 0.0, "HISS": 0.0, "r²SCAN": 0.08}, {"member": "N_i in wurtzite AlN", "note": "Its own record has further notes. HSE06's rests on an extended curve."}, {"member": "N_i in monoclinic HfO₂", "note": "Its own record has further notes.", "HSE06": 0.03, "DD-r²SCAN": 0.0, "HISS": 0.01}, {"member": "N_i in α-Al₂O₃", "note": "Its own record has further notes.", "DD-r²SCAN": 0.05}]}]}